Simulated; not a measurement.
{"material": "amorphous SiO₂/largely crystalline HfO₂ with an oxide layer of 75% In and 25% Lu", "family": "dipole layers between amorphous silica and largely crystalline hafnia", "design": {"dopant": "In", "codopant": "Lu", "share": 25}, "added_cations_1e14_per_cm2": {"In": 5.44, "Lu": 1.81}, "method": "Learned potentials made this structure. NEP89 quenched the two films, and PET-MAD relaxed them, and then, with every mass set to 25 u, melted the middle of the stack at 5000 K, held it at 3200 K for 4.5 ps, cooled it to 1400 K in 9 ps and then to 100 K, and relaxed it. r²SCAN at 500 eV (PAW, Γ point, dipole correction) then relaxed it for up to 12 steps, towards 0.12 eV/Å. Atoms tagged 0 stayed where the potentials put them, and those tagged 2 moved as one body. The undoped stacks' and crystalline oxides' values were calculated beforehand in the DFT code, with the same PAW files. A threshold shift is the vacuum step of a blank, which is the same stack with a layer of HfO₂, less this stack's.", "check_against_measurements": "This method missed its check: for six elements, differences between mean shifts were 0.32 V off, where 0.25 was allowed and predicting no change gives 0.44. That supports a large change's direction, and not its size. The other quantities are unchecked. No measured shift was compared for In. No measured shift was compared for Lu.", "limits": "There is no silicon channel, gate metal or fixed charge, and the layer was put at the interface by hand. The potentials have no explicit long-range electrostatics. PET-MAD's energies favour large dipoles more than r²SCAN's do, so it probably exaggerates differences between layers. The slab's free faces can set its gap. The melt's height is fixed by an assumed volume for each oxide, which the added thickness mostly repeats.", "note": "This is one small glass. Its step scatters from glass to glass by 0.6 to 1.2 V, depending on the layer, so only the mean of many is a prediction. A state's shares are as the DFT code divides it among the atoms, and another division would give other shares.", "zero_of_the_shifts": "The blank only adds HfO₂ to HfO₂, which should shift nothing, yet its vacuum step lies 0.26 ± 0.05 V from that of the stack with no layer, for an unknown cause. So the zero of these shifts is unsure by about that much, and those from the blank were mostly more negative than the measured ones. This layer's mean shift is negative from the blank and positive from the stack with no layer, so the calculation doesn't show which way it moves a threshold.", "threshold_shift_of_all_cells_V": {"mean": -0.205, "standard_error": 0.072, "cells": 127, "mean_from_the_stack_with_no_layer": 0.057}, "r2SCAN": {"vacuum_step_hafnia_less_silica_eV": -0.936, "slab_gap_eV": 2.768, "highest_filled_state_shares": {"O": 0.96, "Si": 0.0, "Hf": 0.04, "In": 0.0, "Lu": 0.0}, "lowest_empty_state_shares": {"O": 0.52, "Si": 0.03, "Hf": 0.11, "In": 0.33, "Lu": 0.01}, "threshold_shift_V": -0.154, "largest_force_left_eV_per_angstrom": 0.111, "dopants": {"In": {"effective_coordination_number": 4.78, "oxygen_bond_angstrom": 2.139, "share_of_its_oxygens_on_Si": 0.21, "share_of_its_oxygens_on_Hf": 0.79}, "Lu": {"effective_coordination_number": 4.93, "oxygen_bond_angstrom": 2.203, "share_of_its_oxygens_on_Si": 0.4, "share_of_its_oxygens_on_Hf": 0.7}}, "Si_O_Si_bridges": 43, "oxygens_on_one_Si": 10, "O_O_bonds": 0}, "structure_from_the_learned_potentials": {"cell_angstrom": [10.5, 10.5, 29.0], "elements": "O O O Si O O Si Si O O O O O O Si O O Si Si O O O Si O O Si Si Si Si O O O Si Si O O O O O O O O O Si O Si O O O O O O Si Si Si O Si O Si O Si O O Si O Si Si O O O O O O O Hf Hf O O O Hf O O O Hf O Hf Hf O O O O Hf O Hf O O Hf O Hf O Hf O O Hf O Hf O O O O O O Hf O O O O Hf Hf Hf O O O O O Hf O Hf O O O Hf Hf Hf O O Hf O Hf O O O O O In O Lu O O In O O In O O In O In Lu In O O O O", "tags": "01010100010011000111100111110000001010000111001100110011100000001111001121211112211112222111111121111222212212222111221122211112121121122122112111111111111111111111", "positions_angstrom": [[1.491, 1.993, 8.773], [2.316, 4.267, 10.151], [9.067, 2.102, 5.267], [4.439, 9.231, 11.731], [9.126, 8.83, 7.425], [1.192, 2.349, 14.819], [10.117, 4.784, 8.149], [3.852, 3.66, 6.436], [1.049, 8.034, 7.492], [4.652, 8.534, 10.282], [8.272, 7.332, 5.425], [5.706, 0.946, 7.994], [7.153, 2.169, 9.68], [0.252, 10.159, 9.084], [5.2, 6.271, 7.051], [8.322, 10.027, 5.23], [3.523, 3.583, 7.996], [0.489, 1.13, 9.776], [2.817, 1.206, 11.593], [1.235, 1.128, 11.218], [7.819, 6.393, 10.421], [2.605, 4.09, 5.524], [10.39, 8.672, 8.428], [7.547, 8.772, 12.328], [5.751, 2.73, 14.557], [8.198, 2.283, 10.921], [7.162, 10.025, 11.398], [10.255, 3.012, 14.434], [1.323, 4.971, 5.898], [8.034, 4.657, 5.621], [4.728, 7.453, 6.045], [4.507, 6.543, 8.498], [7.152, 0.854, 8.745], [3.943, 8.838, 6.341], [2.623, 6.977, 10.037], [4.949, 4.838, 6.346], [10.012, 5.004, 9.729], [9.481, 3.463, 7.445], [6.614, 1.457, 5.548], [8.233, 0.871, 7.526], [0.058, 4.29, 5.159], [7.388, 10.082, 9.775], [3.206, 1.964, 12.95], [3.756, 7.8, 9.16], [1.112, 4.947, 7.527], [1.286, 8.006, 5.879], [9.61, 1.916, 10.19], [3.548, 1.968, 10.317], [4.82, 10.1, 5.914], [6.773, 6.34, 7.312], [7.794, 3.584, 11.741], [10.031, 7.703, 9.676], [9.26, 3.594, 5.828], [5.319, 1.043, 6.404], [2.743, 2.954, 9.275], [4.53, 8.165, 12.958], [0.543, 5.568, 12.937], [9.29, 6.03, 7.51], [9.034, 8.709, 5.8], [0.013, 8.662, 5.151], [8.076, 6.075, 6.428], [2.578, 8.879, 5.491], [1.52, 6.485, 5.402], [8.101, 0.973, 5.904], [3.1, 10.103, 11.756], [2.957, 5.573, 10.868], [9.417, 6.392, 10.434], [10.016, 6.334, 11.955], [3.565, 8.89, 7.92], [4.25, 2.17, 6.008], [0.723, 6.308, 14.38], [7.872, 0.948, 11.955], [7.0, 5.476, 23.143], [0.374, 5.834, 17.622], [4.288, 5.713, 23.242], [4.617, 8.888, 19.628], [2.622, 4.031, 19.892], [5.931, 9.239, 17.436], [5.126, 7.424, 15.353], [4.405, 1.81, 23.282], [8.312, 0.361, 23.284], [6.446, 5.878, 13.465], [5.505, 2.016, 17.747], [5.603, 4.667, 14.862], [0.507, 8.833, 17.8], [7.07, 7.403, 22.456], [1.506, 3.669, 21.673], [5.366, 7.426, 23.675], [0.086, 3.593, 23.262], [3.605, 0.568, 15.626], [6.328, 9.944, 14.736], [3.151, 2.366, 14.892], [5.456, 7.117, 19.079], [9.718, 8.812, 19.517], [7.629, 4.253, 20.049], [2.095, 5.767, 12.309], [9.662, 9.184, 23.078], [3.043, 7.254, 20.331], [6.889, 3.785, 18.197], [2.812, 3.04, 16.977], [9.682, 1.664, 19.287], [8.129, 8.161, 23.849], [8.415, 6.286, 21.311], [9.278, 5.213, 22.836], [5.795, 2.06, 21.849], [6.803, 0.455, 18.114], [2.819, 2.22, 22.2], [4.998, 5.5, 21.428], [0.459, 10.438, 19.969], [2.434, 5.126, 22.679], [3.083, 0.102, 23.442], [8.587, 9.117, 21.367], [6.49, 3.982, 21.694], [8.248, 5.246, 17.67], [3.468, 9.658, 21.133], [0.26, 7.186, 20.066], [10.361, 6.873, 23.322], [4.278, 9.04, 22.912], [3.761, 2.644, 18.681], [4.32, 9.275, 16.068], [4.735, 3.76, 23.757], [5.596, 0.121, 23.402], [8.123, 3.4, 22.741], [2.655, 8.166, 15.684], [9.947, 3.991, 15.725], [9.378, 5.646, 19.484], [3.394, 9.202, 18.0], [9.489, 1.905, 22.619], [0.048, 4.034, 13.157], [0.31, 0.455, 23.229], [5.2, 3.954, 19.397], [6.623, 7.99, 14.04], [6.932, 0.22, 21.776], [3.946, 5.691, 19.515], [10.109, 3.693, 19.09], [2.981, 7.453, 23.138], [1.792, 0.324, 21.709], [8.037, 2.169, 18.019], [1.398, 6.931, 21.93], [5.903, 8.874, 21.509], [0.402, 2.036, 21.117], [0.117, 5.125, 21.273], [0.94, 8.9, 22.045], [5.925, 0.079, 19.803], [1.885, 7.353, 17.578], [8.631, 10.35, 18.636], [3.14, 6.767, 14.208], [3.249, 5.894, 17.717], [8.365, 1.446, 20.913], [0.826, 3.682, 17.369], [5.959, 4.971, 16.754], [4.501, 5.379, 11.268], [6.807, 7.069, 17.413], [7.869, 7.319, 15.514], [3.672, 4.65, 14.642], [6.539, 5.232, 11.441], [5.618, 10.358, 11.788], [1.684, 0.026, 18.144], [9.6, 6.06, 15.967], [7.136, 1.276, 14.034], [2.896, 1.117, 19.494], [9.03, 2.003, 14.247], [0.461, 1.593, 17.698], [8.448, 7.471, 18.731]]}, "structure_after_r2SCAN": {"cell_angstrom": [10.5, 10.5, 29.0], "elements": "O O O Si O O Si Si O O O O O O Si O O Si Si O O O Si O O Si Si Si Si O O O Si Si O O O O O O O O O Si O Si O O O O O O Si Si Si O Si O Si O Si O O Si O Si Si O O O O O O O Hf Hf O O O Hf O O O Hf O Hf Hf O O O O Hf O Hf O O Hf O Hf O Hf O O Hf O Hf O O O O O O Hf O O O O Hf Hf Hf O O O O O Hf O Hf O O O Hf Hf Hf O O Hf O Hf O O O O O In O Lu O O In O O In O O In O In Lu In O O O O", "tags": "01010100010011000111100111110000001010000111001100110011100000001111001121211112211112222111111121111222212212222111221122211112121121122122112111111111111111111111", "positions_angstrom": [[1.491, 1.993, 8.773], [2.359, 4.272, 10.139], [9.067, 2.102, 5.267], [4.571, 9.25, 11.654], [9.126, 8.83, 7.425], [1.488, 2.658, 14.72], [10.117, 4.784, 8.149], [3.852, 3.66, 6.436], [1.049, 8.034, 7.492], [4.769, 8.53, 10.218], [8.272, 7.332, 5.425], [5.706, 0.946, 7.994], [7.185, 2.189, 9.658], [0.255, 10.161, 9.078], [5.2, 6.271, 7.051], [8.322, 10.027, 5.23], [3.523, 3.583, 7.996], [0.518, 1.119, 9.772], [2.89, 1.171, 11.529], [1.292, 1.096, 11.203], [7.897, 6.449, 10.394], [2.605, 4.09, 5.524], [10.39, 8.672, 8.428], [7.776, 8.861, 12.222], [5.857, 2.904, 14.389], [8.263, 2.341, 10.865], [7.284, 10.102, 11.361], [10.494, 3.242, 14.404], [1.323, 4.971, 5.898], [8.034, 4.657, 5.621], [4.728, 7.453, 6.045], [4.507, 6.543, 8.498], [7.152, 0.854, 8.745], [3.943, 8.838, 6.341], [2.671, 7.008, 10.022], [4.949, 4.838, 6.346], [10.042, 5.008, 9.731], [9.481, 3.463, 7.445], [6.614, 1.457, 5.548], [8.233, 0.871, 7.526], [0.058, 4.29, 5.159], [7.475, 10.107, 9.745], [3.367, 1.912, 12.864], [3.797, 7.82, 9.151], [1.112, 4.947, 7.527], [1.286, 8.006, 5.879], [9.669, 1.959, 10.157], [3.586, 1.939, 10.244], [4.82, 10.1, 5.914], [6.773, 6.34, 7.312], [7.862, 3.633, 11.698], [10.092, 7.713, 9.67], [9.26, 3.594, 5.828], [5.319, 1.043, 6.404], [2.748, 2.95, 9.264], [4.708, 8.21, 12.885], [0.732, 5.697, 12.843], [9.29, 6.03, 7.51], [9.034, 8.709, 5.8], [0.013, 8.662, 5.151], [8.076, 6.075, 6.428], [2.578, 8.879, 5.491], [1.52, 6.485, 5.402], [8.101, 0.973, 5.904], [3.201, 10.075, 11.654], [3.058, 5.582, 10.796], [9.488, 6.417, 10.426], [10.146, 6.443, 11.915], [3.565, 8.89, 7.92], [4.25, 2.17, 6.008], [1.014, 6.517, 14.227], [7.973, 1.03, 11.922], [7.639, 5.85, 22.858], [0.924, 6.15, 17.416], [4.926, 6.087, 22.958], [5.313, 9.32, 19.342], [3.232, 4.342, 19.598], [6.419, 9.593, 17.272], [5.527, 7.624, 15.32], [5.043, 2.184, 22.997], [8.95, 0.735, 23.0], [6.693, 6.025, 13.362], [6.095, 2.357, 17.433], [5.835, 4.86, 14.763], [1.07, 9.224, 17.502], [7.708, 7.777, 22.171], [2.144, 4.043, 21.388], [6.005, 7.8, 23.391], [0.724, 3.967, 22.977], [3.796, 0.805, 15.693], [6.5, 10.134, 14.564], [3.465, 2.548, 14.742], [6.045, 7.469, 18.876], [10.331, 9.206, 19.209], [8.258, 4.612, 19.792], [2.264, 5.815, 12.232], [10.301, 9.557, 22.793], [3.522, 7.466, 20.064], [7.466, 4.098, 17.979], [3.355, 3.362, 16.737], [10.31, 2.01, 19.022], [8.767, 8.535, 23.564], [9.054, 6.66, 21.027], [9.917, 5.587, 22.551], [6.434, 2.434, 21.564], [7.41, 0.815, 17.807], [3.457, 2.593, 21.916], [5.637, 5.874, 21.143], [1.083, 10.811, 19.655], [3.072, 5.499, 22.395], [3.721, 0.476, 23.157], [9.226, 9.49, 21.082], [7.128, 4.355, 21.409], [8.726, 5.612, 17.457], [4.095, 9.969, 20.838], [0.889, 7.564, 19.724], [11.0, 7.247, 23.037], [4.916, 9.414, 22.627], [4.353, 2.962, 18.413], [4.727, 9.496, 15.902], [5.374, 4.134, 23.472], [6.234, 0.494, 23.117], [8.762, 3.774, 22.456], [3.052, 8.452, 15.543], [10.28, 4.318, 15.621], [9.976, 5.993, 19.227], [3.928, 9.418, 17.845], [10.128, 2.279, 22.334], [0.202, 4.186, 13.059], [0.949, 0.829, 22.945], [5.805, 4.235, 19.201], [6.919, 8.098, 13.923], [7.57, 0.594, 21.492], [4.553, 6.007, 19.253], [10.684, 4.048, 18.839], [3.62, 7.827, 22.853], [2.43, 0.697, 21.424], [8.63, 2.515, 17.788], [2.036, 7.304, 21.646], [6.541, 9.248, 21.224], [1.049, 2.403, 20.835], [0.758, 5.506, 20.98], [1.578, 9.273, 21.76], [6.577, 0.498, 19.525], [2.401, 7.675, 17.668], [9.217, 10.705, 18.35], [3.311, 6.952, 14.144], [3.809, 6.219, 17.468], [9.003, 1.816, 20.644], [1.378, 4.04, 17.11], [6.436, 5.201, 16.556], [4.605, 5.367, 11.14], [7.322, 7.399, 17.217], [8.293, 7.645, 15.289], [3.915, 4.866, 14.496], [6.616, 5.282, 11.372], [5.73, 10.388, 11.71], [2.309, 0.401, 17.695], [10.035, 6.439, 15.868], [7.338, 1.493, 13.973], [3.533, 1.4, 19.158], [9.235, 2.232, 14.292], [1.028, 1.961, 17.412], [9.099, 7.835, 18.355]]}, "run_times": ["melt and quench of 2 cells with the learned potential PET-MAD, 64 runs (164 atoms): 2,206 to 5,253 s each on 4 vCPUs (AMD EPYC, Intel Xeon).", "r²SCAN relaxation, 128 runs (164 atoms): 121 to 874 s each on 16 vCPUs (AMD EPYC, Intel Xeon).", "HSE06 single point, 4 runs (164 atoms): 380 to 559 s each on 16 vCPUs (AMD EPYC)."]}